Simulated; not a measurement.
{"formula": "KAgThS3", "space_group": "Cmcm", "property": "orbital make-up of the electronic states", "method": {"name": "r²SCAN+rVV10, with Löwdin's projections of the states", "program": "our DFT code", "known_error": "In our tests on 61 crystals, our DFT code and VASP agreed within 0.05 eV on a centre and 1 point on a share nine times in ten, but another choice of orbitals often changes a share by 10 to 60% of itself, and typically moves a centre by 0.1 eV, or by 0.3 for an early metal's d and 0.7 for a metal's p."}, "notes": ["Our DFT code projects the states on free atoms' orbitals, made orthogonal by Löwdin's method, and our own script averages over energy, so counts and shares are approximate.", "A shell's centre is the mean energy of the middle 80% of its filled states, over all its element's atoms, and its marks are the means around their 10% and 90% points. Its count includes its share of the bonds, so a formally empty shell has one too.", "Energies are from the valence-band top, and states are counted down to −12 eV, or −17 for K 3p, Th 6d and S 3p. A shell may have gaps between its marks, so its centre is a mean and needn't be a level. Weight in a distant band can pull a mark far out, and the centre too.", "The shares of the highest filled and the lowest empty state are means over any states that are degenerate with them. Those within 0.3 eV can differ, since a flatter band nearby can outweigh that state.", "In reality the 5f states of Th are much changed by spin–orbit coupling and by correlation, which are left out, so their figures are only a rough guide.", "The rest of the states lies in shells that aren't named, such as most elements' outer s, or in no orbital, as between the atoms. Most metals' empty p shells aren't projected on, so their neighbours' counts and shares take in part of that weight.", "The d shell of Th is wide enough to take in part of the neighbours' states, so its weight in the filled states can be too high.", "The f shell of Th is empty in the free atom, so its count is mixed in from other states, and its weight in the filled states depends much on the projection.", "r²SCAN puts the empty f levels of Th too low, so their share of the lowest empty states can be too high.", "These states are calculated without spin–orbit coupling, which would split Th 5f and Th 6d.", "The remaining notes are on the crystal's structure and ground state.", "r²SCAN+rVV10 puts Cu's and Ag's filled d levels too high, so such a compound's gap is typically 0.6 to 1.1 eV too narrow, and can close."], "structure": {"cell": {"a": 4.183, "b": 13.744, "c": 10.691}, "sites": [["K", "4c", 0, 0.2579, 0.25], ["Ag", "4c", 0, 0.5414, 0.25], ["Th", "4a", 0, 0, 0], ["S", "4c", 0, 0.9321, 0.25], ["S", "8f", 0, 0.3689, 0.5476]], "relaxed_in": "r²SCAN+rVV10", "starting_structure": "a calculated one from the Open Quantum Materials Database"}, "values": {"filled_shells": {"K 3p": {"electrons_per_atom": 6.0, "centre_eV": -12.95, "lower_mark_eV": -13.1, "upper_mark_eV": -12.8}, "Ag 4d": {"electrons_per_atom": 9.8, "centre_eV": -3.41, "lower_mark_eV": -4.2, "upper_mark_eV": -1.0}, "Th 6d": {"electrons_per_atom": 2.3, "centre_eV": null, "lower_mark_eV": null, "upper_mark_eV": -1.0}, "Th 5f": {"electrons_per_atom": 0.7, "centre_eV": -1.09, "lower_mark_eV": -4.9, "upper_mark_eV": -0.2}, "S 3p": {"electrons_per_atom": 4.7, "centre_eV": -1.79, "lower_mark_eV": -3.9, "upper_mark_eV": -0.3}}, "shares_within_0.3_eV_of_the_valence_band_top_percent": {"S 3p": 70, "Ag 4d": 19, "Th 5f": 6, "Th 6d": 2, "the rest": 3}, "shares_within_0.3_eV_of_the_conduction_band_bottom_percent": {"Th 6d": 62, "Th 5f": 11, "S 3p": 10, "Ag 4d": 1, "the rest": 16}, "shares_of_the_highest_filled_state_percent": {"S 3p": 66, "Ag 4d": 22, "Th 5f": 10, "the rest": 1}, "shares_of_the_lowest_empty_state_percent": {"Th 6d": 66, "S 3p": 10, "Ag 4d": 2, "the rest": 23}}, "ground_state": {"method": "r²SCAN+rVV10", "program": "our DFT code", "energy_above_hull_meV_per_atom": 0, "magnetic_order": "none"}, "notes_on_the_results": {"notes": ["Part of Th 6d lies far down, among the s bands, which pull its lower mark down to −11.6 eV, and can pull its centre too, which comes out at −3.45 eV, so neither is given as a value.", "The highest energy at which K 3p holds most of the states is −12.86 eV, and the next band begins 0.50 eV above that."]}, "run_times": {"this_property": ["Our DFT code, r²SCAN+rVV10 single point with density of states (12 atoms, 108 k-points, 1,176-point k-mesh for the density of states): 41 s on 16 vCPUs (Intel Xeon)."]}}